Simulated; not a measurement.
{"fragment": "NiCl", "formula": "NiCl", "covered_by": "H*, 9 in the cell, or 7.8 a nm²", "face": "NiSi₂(111)", "about": "Part of a network of reactions for the thermal atomic layer deposition of NiSi2 on itself. The slab was cut from the crystal at rev-vdW-DF2's lattice (a = 5.437 Å), and is 10.9 Å thick, with its lowest 50% of atoms held and Si outermost. In rev-vdW-DF2 it had the lowest surface energy of 18 endings of 9 low-index faces that aren't polar, each in its smallest cell, at chemical potentials midway between those of the film's equilibria with its two neighbouring solids. In rev-vdW-DF2's tests of this slab with Cl, CO and an adatom, a finer k-mesh than the energies' moved an energy of adsorption by up to 0.02 eV (2.5%), a wider cell (where the site was the same) by 0.009 eV (1.1%), and more held layers by 0.01 eV (1.2%), where the percentages are of those energies' mean size.", "method": "Plane-wave PAW DFT in our DFT code. rev-vdW-DF2 made the structures and vibrations, from starts that learned potentials proposed, and r²SCAN+rVV10, optB88-vdW and RPBE are single points on those structures. optB88-vdW is close kin to rev-vdW-DF2, so their agreement shows little. RPBE has no dispersion, so it binds large fragments too weakly, to the slab and to each other. A star marks what is adsorbed. Energies are electronic, with no zero-point energy unless they say so. PET-MAD ran with D3 dispersion. The slab is Ni36Si72, with its lowest 54 atoms held, in a cell of 1.15 nm² by 27.5 Å, with a dipole correction. Its k-mesh is 2×2 shifted for structures and 3×3 shifted for energies, which are extrapolated from a Gaussian smearing of 0.2 eV. Each energy had a search for lower electronic states. rev-vdW-DF2's also tested for a magnet, and the other methods have spin only where it found one. In a bond or a structure the slab's atoms are marked (s) and the layer's (l), and z is from the slab's highest atom under the layer alone. Atoms count as bonded within 1.22 times the sum of their covalent radii plus 0.1 Å, and hollows of different stacking aren't told apart. Wavenumbers are with the slab held still, so by the reduced mass the stretch of a bond to one of its atoms is too low, by up to about half where that atom is much the lighter. The layer is held still too, so the stretch of a heavy atom's bond to one of its light atoms can be several times too low. The layer's copies are spectators, and whatever the equation names is added to them. Every structure has that same count, which stay whole on the slab but are arranged anew, and its energy is taken against the layer alone, as its own search arranged it, which needn't be the lowest way. What is added can squeeze the spectators into the rest of a small cell, which can cost more than on a wide face at this coverage. Only a metal atom that is added, bare or in a complex, may bond to spectators, and not if one of its ligands is their like. Any other bond to one counts as another species, and so as another step. Whether such a layer would form, or last at a process's temperature, isn't tested here.", "the_layer_alone_in_rev-vdW-DF2": {"copies_by_their_bonds": {"H to 1 Si": 9}}, "known_errors": ["Against 9 binding energies of H, O and small molecules on Ru, Rh and Ir, derived from measurements, the mean absolute error was 0.33 eV (29% of the mean size) in rev-vdW-DF2, 0.49 (43%) in r²SCAN+rVV10, 0.33 (29%) in optB88-vdW and 0.29 (25%) in RPBE. In rev-vdW-DF2, all of them were too strong. RPBE's error is mostly that of NH₃ and two alkanes, which it binds too weakly or not at all. In rev-vdW-DF2, 7 differences between them of over 0.2 eV (0.61 on average) were 25% off, and 100% had the right sign. So rev-vdW-DF2 missed our pass mark (0.2 eV and 25%, with differences under 50% off and 85% right in sign). Trends between faces are barely tested. No measured case had a halogen, a precursor or a large ligand, or was on Mo or a compound.", "In all 26 whole reactions that were checked against tabulated enthalpies (of metal halides, carbonyls and RuO₄), all four methods put the way from the gaseous precursor to the film too far uphill, by a mean 1.6 to 1.9 eV a molecule (47% to 57% of the mean size). Their spread doesn't show this error, and how it's shared among the steps is unknown.", "That check is of clean faces. Among spectators only two values were checked, water's binding among O on Ru and CO's barrier to burning among O on Rh (with 0.44 of a layer, against the measured 0.5), and the mean absolute error was 0.18 eV (20% of the mean size) in rev-vdW-DF2, 0.33 (37%) in r²SCAN+rVV10, 0.18 (21%) in optB88-vdW and 0.27 (30%) in RPBE. These are too few for a pass.", "A lower arrangement may exist. A fragment that is no step's reactant has seldom had such a start.", "Of 161 random states and tops on covered faces, a search twice as long from another seed found one lower by over 0.1 eV for 29 (18%), by 1.12 eV at most, and only a higher one for 25. It found one for 1 of the 2 that had none.", "In 14 random cases with no spin in the narrower cells, VASP's r²SCAN+rVV10 gave the saddles' heights over their two ends within 0.008 eV of this program's on average (1.0% of their mean size), and 0.04 eV at worst."], "search": "The learned potential PET-MAD relaxed 65 starts, and then 32 changes to the lowest. Some were set aside, as it broke up (5 starts). Another learned potential relaxed the lowest again. DFT relaxed 5 of the proposed structures.", "reaction": "Ni(solid) + HCl(g) → NiCl* + 0.5 H2(g)", "its_energy_eV": {"covered": {"rev-vdW-DF2": -0.58, "r²SCAN+rVV10": -0.43, "optB88-vdW": -0.66, "RPBE": -0.27, "range": "0.39 eV, 80% of their mean size (0.23 eV without RPBE)", "signs": "agree"}, "clean": {"rev-vdW-DF2": -1.35, "r²SCAN+rVV10": -1.41, "optB88-vdW": -1.36, "RPBE": -1.15}}, "rise_from_the_clean_face_eV": {"rev-vdW-DF2": 0.77, "r²SCAN+rVV10": 0.99, "optB88-vdW": 0.7, "RPBE": 0.88, "range": "0.29 eV, 35% of their mean size (0.29 eV without RPBE)", "signs": "agree"}, "in_rev-vdW-DF2": {"bonded": "Ni to 3 Ni and 4 Si", "bonded_on_the_clean_face": "Ni to 3 Ni and 4 Si; Cl to 1 Si", "bonds_to_the_slab_Å": {"Ni1–Si(s)": [2.19, 2.3, 2.3, 2.3], "Ni1–Ni(s)": [2.55, 2.55, 2.55]}, "own_bonds_Å": {"Ni1–Cl2": 2.17}, "bader_charge_e": -0.71, "bader_charges_e": {"Ni1": -0.19, "Cl2": -0.52}, "work_function_eV": {"the_layer_alone": 4.84, "with_it": 5.62}, "wavenumbers_cm-1": "63 65 174 212 212 355", "to_the_nearest_spectators_Å": ["Ni1–H(l) 3.10", "Ni1–H(l) 3.10", "Ni1–H(l) 3.11"], "structure_Å": "Ni1 0.00 0.00 0.52; Cl2 0.00 0.00 2.69; Si(s) 0.00 0.00 -1.67; Ni(s) 1.91 -1.10 -0.76; Ni(s) 0.00 2.21 -0.76; Ni(s) -1.91 -1.10 -0.76; Si(s) 0.00 -2.28 0.23; Si(s) -1.98 1.14 0.23; Si(s) 1.97 1.14 0.23; H(l) 2.52 1.46 1.59; H(l) -0.01 -2.91 1.59; H(l) -2.52 1.46 1.60"}, "doubts": ["Some of these results are doubtful; see the notes after them."], "notes_on_the_results": {"doubts": ["In rev-vdW-DF2 3 of 5 starts of NiCl* didn't stay as they were. The lowest of those became Ni* + Cl*, 0.24 eV below the given state, which may be short-lived."]}, "run_times": ["a search for a fragment's layers with the learned potential PET-MAD (135 atoms): 2,853 s on 16 vCPUs (AMD EPYC).", "anneals by molecular dynamics, and relaxations with a learned potential, and not DFT (117 atoms): 87 s on one shared H100.", "relaxations with a learned potential, and not DFT, 2 runs (117 to 119 atoms): 1 s each on one shared H100.", "rev-vdW-DF2 relaxation of a slab in our DFT code, 10 runs (117 to 119 atoms): 50 to 252 s each on 16 vCPUs (AMD EPYC, Intel Xeon).", "rev-vdW-DF2 single point on a slab in our DFT code, with a search for lower electronic states, 4 runs (117 to 119 atoms): 33 to 628 s each on 16 vCPUs (AMD EPYC, Intel Xeon).", "a search for a fragment's poses with the learned potential PET-MAD (110 atoms): 280 s on 16 vCPUs (AMD EPYC).", "a search for a fragment's poses among spectators with the learned potential PET-MAD (119 atoms): 340 s on 16 vCPUs (AMD EPYC).", "r²SCAN+rVV10 single point on a slab in our DFT code, with a search for lower electronic states, 2 runs (117 to 119 atoms): 159 to 357 s each on 16 vCPUs (AMD EPYC, Intel Xeon).", "optB88-vdW single point on a slab in our DFT code, with a search for lower electronic states, 2 runs (117 to 119 atoms): 120 to 199 s each on 16 vCPUs (Intel Xeon).", "RPBE single point on a slab in our DFT code, with a search for lower electronic states, 2 runs (117 to 119 atoms): 34 to 42 s each on 16 vCPUs (AMD EPYC).", "rev-vdW-DF2 force constants of an adsorbate by finite differences in our DFT code (119 atoms): 169 s on 16 vCPUs (AMD EPYC)."]}